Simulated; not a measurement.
{"subject": "A step of wet etching: the Si–N bond of SiF₃–N(SiH₃)₂, attacked in water by water, with 4 further water molecules", "context": "The cluster is a free molecule that stands for one site of silicon nitride, with no lattice to hold it. The etchant is met in rinses and every aqueous bath. Clusters and etchants are crossed systematically, so this needn't be a workable etch, and one step's rate isn't a film's etch rate.", "cluster_smiles": "F[Si:1](F)(F)[N:2]([SiH3])[SiH3]", "etchant_smiles": "[OH2:3]", "numbered_atoms": "1 is the centre, 2 leaves it, and 3 or an atom like it attacks. Protons on N, O, S and halogens are free to move, so the names are of the starting forms.", "total_charge": 0, "method": {"search": "A learned potential (OrbMol-v2), with a correction for the solvent that we fitted to DFT, searched at random for the complexes, intermediates and saddles, with protons passing directly or by way of the other molecules. It kept only paths on which the named etchant breaks the named bond, though a water may bind the centre too, and which leave the cluster's other bonds whole. So an attack by another of the molecules, on another bond or on a capping group may be faster. Most of that search ran on a quicker network that we taught to copy the potential, which then refined the lowest. All structures are closed shells, so no path by way of radicals, or of the solid's own electrons and holes, was searched.", "structures_and_vibrations": "B3LYP-D4 in PySCF, in a C-PCM continuum of water with SMD's radii (but at least 2 Å for metals), then converged the lowest candidates, followed each saddle downhill to both its ends by relaxations in short steps, and gave the vibrations, by differences of its forces. Its basis is def2-SVP on H to F, and def2-TZVP on heavier atoms without the main groups' f functions, with diffuse functions on N, chalcogens and halogens. Every structure, vibration and energy here is from DFT or beyond. ", "energies": "Final energies are single points by PySCF, in the def2-TZVPD basis with density fitting, in SMD's continuum of water at 25 °C, with SMD18's radii for Br and I and at least 2 Å for each metal. Elements past Kr have def2's scalar-relativistic core potentials, and there is no other relativity, no spin–orbit coupling and no counterpoise correction. The second continuum is C-PCM, with 1.2 times the van der Waals radii (1.32 Å for H, and at least 2.4 Å for metals) and no surface tensions. The values in a vacuum are on the same structures. There most ions with two or more negative charges don't bind their last electrons, which only the basis holds in. CCSD(T) is a composite estimate of its basis limit in a vacuum, with ωB97M-V's solvation energy added: Hartree–Fock in quadruple zeta, MP2's correlation extrapolated from triple and quadruple zeta (both by PySCF), and Psi4's DLPNO-CCSD(T) less its local MP2 in triple zeta, with its normal cut-offs, but for a tight one on pairs and looser ones on triples. The bases are jun-cc-pV(n+d)Z for H, B to F and Al to Cl, cc-pwCVnZ for the d block, and aug-cc-pwCVnZ less its highest diffuse shell for the heavier p block, with core potentials from Cu on. The d block's outer cores and the heavier p block's d shells are correlated, and other cores are frozen. On 14 small reactions of ours, the local approximation was 0.014 eV (0.6% of their mean size) from canonical CCSD(T) on average, and at most 0.04 eV (3%), and bound every complex a little too weakly.", "charges_and_bond_orders": "Charges, Wiberg's bond orders (both in intrinsic atomic orbitals) and frontier levels are ωB97M-V's in SMD. Atoms are numbered by their lines in that point's own structure, and angles are in degrees.", "free_energies": "A free energy adds to each method's energy the zero-point and thermal terms of a rigid rotor and harmonic oscillator, with Grimme's free-rotor entropy for soft modes, at 1 mol/L. Each state is the lowest arrangement that was found for it, with no symmetry number or entropy of conformers, so values are for one bond. Changes of conformer and of hydrogen bonds, the moves of protons away from an intermediate's centre or within the reactants' and products' complexes, and a metal's uptake of water are all taken to be fast.", "barriers_and_rates": "The barrier is the largest rise in free energy along the path, from the separate reactants, their complex, or any intermediate that is reached before that rise's top. B3LYP-D4, with estimated thermal terms, judges which minima off the path are so reached. But where such a minimum seemed deep enough to raise the barrier, and its way in lay within about 30 kJ/mol of that top, ωB97M-V at 25 °C settles it for all methods. Every method's barrier is along the path that is lowest by ωB97M-V, which needn't be its own lowest. Rates are Eyring's, with no tunnelling or recrossing. The continuum is that of pure water at 25 °C at every temperature, which is a rough stand-in for a hot or concentrated bath, and its own entropy is counted in the energy. Bringing molecules together costs a gas's entropy here, so a barrier from the separate reactants probably grows too fast with temperature, by roughly 15 kJ/mol in 100 K, and these rates give no reliable activation energy."}, "known_errors": "These calculations missed their check against measurements, in every method. On 31 measured rates of molecules in water, ωB97M-V's barriers are 13 kJ/mol (17%) off on average, which is over a hundredfold in rate. It orders 49 of 53 clearly different pairs of molecules' rates rightly, but its differences are about as far off as the measured ones are large. Against 19 etch rates of Si, Ge and their compounds, each taken as one site's barrier, it's 27 kJ/mol (30%) off, and orders only 16 of 21 clear pairs rightly, so it doesn't predict selectivities. Its 22 activation energies are 30 kJ/mol (51%) too low on average. No molecule tested an oxidation, fluoride's attack on Si, or any bond of Si or Ge but Si–O, and nothing tested HfO₂, ZrO₂, a low-k film or any III–V compound but AlN. For Si–N bonds, ωB97M-V's barriers are 38 kJ/mol (40%) too low on average against six etch rates of silicon nitride, and they wrongly make it faster than silica in dilute HF. In our own tests, three new searches in place of the one, with an earlier and less thorough way of following them up, moved 102 barriers by 4 kJ/mol (6%) on average, 13 of them by over 10, and by at most 26. Converging and vibrating the structures again in a triple-zeta basis on every atom moved 21 smaller cases' barriers by 1.2 kJ/mol (1.4%) on average, and by at most 4. The forces leave out the grid's response. Adding it, on a finer grid, moved 34 structures' free energies by 0.3 kJ/mol on average (0.4% of a typical barrier), and by at most 3.", "separate_reactants": {"about": "The zero of every level is the cluster alone at 1 mol/L, and the etchant together with its waters at 11.1 mol/L, which is pure water's 55.3 shared among such clusters, each in the continuum.", "cluster": {"centre": "Si2", "centre's_charge": 2.08, "centre's_neighbours": [{"atoms": "Si2–N5", "group": "N(Si)(Si), which leaves", "length_ang": 1.675, "bond_order": 0.83, "charge": -1.36, "hydrogen_bonds_accepted": 0}, {"atoms": "Si2–F1", "group": "F", "length_ang": 1.591, "bond_order": 0.66, "charge": -0.56, "hydrogen_bonds_accepted": 0, "angle_from_the_leaving_atom": 114}, {"atoms": "Si2–F3", "group": "F", "length_ang": 1.592, "bond_order": 0.65, "charge": -0.56, "hydrogen_bonds_accepted": 0, "angle_from_the_leaving_atom": 110}, {"atoms": "Si2–F4", "group": "F", "length_ang": 1.592, "bond_order": 0.66, "charge": -0.56, "hydrogen_bonds_accepted": 0, "angle_from_the_leaving_atom": 114}], "highest_filled_eV": -10.519, "lowest_empty_eV": 0.73}, "etchant_with_its_waters": {"molecules": "5 H₂O", "highest_filled_eV": -11.423, "imaginary_modes_counted_as_real_per_cm": ["6i"]}}, "mechanism": "associative: the centre takes a new group, and the bond breaks afterwards", "lowest_path_found": [{"point": "the reactants' complex", "molecules": "Si₃H₆NF₃ + 5 H₂O", "free_energy_at_25_C_kJ_per_mol": {"ωB97M-V": 26.7, "PBE0-D3(BJ)": 30.1, "r²SCAN-D4": 25.1, "LC-ωPBE-D3(BJ)": 29.0, "ωB97M-V in C-PCM": 34.0}, "energy_without_thermal_terms_by_ωB97M-V_kJ_per_mol": -29.4, "centre": "Si2", "centre's_charge": 2.05, "centre's_neighbours": [{"atoms": "Si2–N5", "group": "N(Si)(Si), which leaves", "length_ang": 1.677, "bond_order": 0.83, "charge": -1.35, "hydrogen_bonds_accepted": 0}, {"atoms": "Si2–F1", "group": "F", "length_ang": 1.59, "bond_order": 0.65, "charge": -0.56, "hydrogen_bonds_accepted": 0, "angle_from_the_leaving_atom": 116}, {"atoms": "Si2–F3", "group": "F", "length_ang": 1.601, "bond_order": 0.64, "charge": -0.57, "hydrogen_bonds_accepted": 0, "angle_from_the_leaving_atom": 110}, {"atoms": "Si2–F4", "group": "F", "length_ang": 1.588, "bond_order": 0.66, "charge": -0.56, "hydrogen_bonds_accepted": 0, "angle_from_the_leaving_atom": 114}]}, {"point": "held point 1", "what": "No lower saddle was found for this part, in which Si2–O12 forms. In its place this is the structure relaxed with Si2–O12 held apart, from which DFT falls to the bonded side when it's let go.", "force_left_on_that_bond_eV_per_ang": 0.08, "free_energy_at_25_C_kJ_per_mol": {"ωB97M-V": 31.3, "PBE0-D3(BJ)": 34.1, "r²SCAN-D4": 30.7, "LC-ωPBE-D3(BJ)": 33.7, "ωB97M-V in C-PCM": 41.4}, "energy_without_thermal_terms_by_ωB97M-V_kJ_per_mol": -26.5, "centre": "Si2", "centre's_charge": 2.06, "centre's_neighbours": [{"atoms": "Si2–N5", "group": "N(Si)(Si), which leaves", "length_ang": 1.675, "bond_order": 0.84, "charge": -1.35, "hydrogen_bonds_accepted": 0}, {"atoms": "Si2–F1", "group": "F", "length_ang": 1.587, "bond_order": 0.66, "charge": -0.56, "hydrogen_bonds_accepted": 0, "angle_from_the_leaving_atom": 114}, {"atoms": "Si2–F3", "group": "F", "length_ang": 1.594, "bond_order": 0.65, "charge": -0.56, "hydrogen_bonds_accepted": 0, "angle_from_the_leaving_atom": 115}, {"atoms": "Si2–F4", "group": "F", "length_ang": 1.597, "bond_order": 0.65, "charge": -0.57, "hydrogen_bonds_accepted": 0, "angle_from_the_leaving_atom": 111}, {"atoms": "Si2–O12", "group": "OH₂", "length_ang": 3.367, "bond_order": 0, "charge": -0.82, "hydrogen_bonds_accepted": 0, "angle_from_the_leaving_atom": 79}]}, {"point": "intermediate 1", "what": "an adduct", "molecules": "Si₃H₈NOF₃ + 4 H₂O", "free_energy_at_25_C_kJ_per_mol": {"ωB97M-V": 5.9, "PBE0-D3(BJ)": 5.4, "r²SCAN-D4": -1.1, "LC-ωPBE-D3(BJ)": 3.6, "ωB97M-V in C-PCM": 18.3}, "energy_without_thermal_terms_by_ωB97M-V_kJ_per_mol": -60.5, "centre": "Si2", "centre's_charge": 1.97, "centre's_neighbours": [{"atoms": "Si2–N5", "group": "N(Si)(Si), which leaves", "length_ang": 1.735, "bond_order": 0.74, "charge": -1.33, "hydrogen_bonds_accepted": 0}, {"atoms": "Si2–F1", "group": "F", "length_ang": 1.637, "bond_order": 0.6, "charge": -0.59, "hydrogen_bonds_accepted": 0, "angle_from_the_leaving_atom": 121}, {"atoms": "Si2–F3", "group": "F", "length_ang": 1.695, "bond_order": 0.5, "charge": -0.62, "hydrogen_bonds_accepted": 0, "angle_from_the_leaving_atom": 93}, {"atoms": "Si2–F4", "group": "F", "length_ang": 1.695, "bond_order": 0.5, "charge": -0.62, "hydrogen_bonds_accepted": 0, "angle_from_the_leaving_atom": 93}, {"atoms": "Si2–O11", "group": "OH₂", "length_ang": 1.73, "bond_order": 0.56, "charge": -0.73, "hydrogen_bonds_accepted": 0, "angle_from_the_leaving_atom": 123}], "imaginary_modes_counted_as_real_per_cm": ["14i"]}, {"point": "saddle 1", "what": "Between the two ends of its descents, H25 moves from O11 to O12.", "unstable_mode_per_cm": "502i", "that_mode_mostly_changes": ["O11–H25", "O12–H25"], "free_energy_at_25_C_kJ_per_mol": {"ωB97M-V": 7.9, "PBE0-D3(BJ)": 5.4, "r²SCAN-D4": -2.7, "LC-ωPBE-D3(BJ)": 4.2, "ωB97M-V in C-PCM": 22.4}, "energy_without_thermal_terms_by_ωB97M-V_kJ_per_mol": -54.2, "centre": "Si2", "centre's_charge": 1.96, "centre's_neighbours": [{"atoms": "Si2–N5", "group": "N(Si)(Si), which leaves", "length_ang": 1.742, "bond_order": 0.72, "charge": -1.33, "hydrogen_bonds_accepted": 0}, {"atoms": "Si2–F1", "group": "F", "length_ang": 1.64, "bond_order": 0.6, "charge": -0.6, "hydrogen_bonds_accepted": 0, "angle_from_the_leaving_atom": 120}, {"atoms": "Si2–F3", "group": "F", "length_ang": 1.705, "bond_order": 0.49, "charge": -0.63, "hydrogen_bonds_accepted": 0, "angle_from_the_leaving_atom": 92}, {"atoms": "Si2–F4", "group": "F", "length_ang": 1.704, "bond_order": 0.49, "charge": -0.63, "hydrogen_bonds_accepted": 0, "angle_from_the_leaving_atom": 92}, {"atoms": "Si2–O11", "group": "OH", "length_ang": 1.703, "bond_order": 0.62, "charge": -0.79, "hydrogen_bonds_accepted": 1, "angle_from_the_leaving_atom": 123}], "other_changing_bonds": [{"atoms": "O11–H25", "length_ang": 1.225, "bond_order": 0.39}, {"atoms": "O12–H25", "length_ang": 1.189, "bond_order": 0.43}]}, {"point": "intermediate 2", "what": "an adduct", "molecules": "Si₃H₇NOF₃⁻ + H₃O⁺ + 3 H₂O", "free_energy_at_25_C_kJ_per_mol": {"ωB97M-V": 5.5, "PBE0-D3(BJ)": 6.2, "r²SCAN-D4": -3.0, "LC-ωPBE-D3(BJ)": 5.8, "ωB97M-V in C-PCM": 19.8}, "energy_without_thermal_terms_by_ωB97M-V_kJ_per_mol": -65.4, "centre": "Si2", "centre's_charge": 1.94, "centre's_neighbours": [{"atoms": "Si2–N5", "group": "N(Si)(Si), which leaves", "length_ang": 1.74, "bond_order": 0.73, "charge": -1.33, "hydrogen_bonds_accepted": 0}, {"atoms": "Si2–F1", "group": "F", "length_ang": 1.71, "bond_order": 0.49, "charge": -0.63, "hydrogen_bonds_accepted": 0, "angle_from_the_leaving_atom": 92}, {"atoms": "Si2–F3", "group": "F", "length_ang": 1.657, "bond_order": 0.57, "charge": -0.58, "hydrogen_bonds_accepted": 1, "angle_from_the_leaving_atom": 119}, {"atoms": "Si2–F4", "group": "F", "length_ang": 1.727, "bond_order": 0.46, "charge": -0.6, "hydrogen_bonds_accepted": 1, "angle_from_the_leaving_atom": 91}, {"atoms": "Si2–O9", "group": "OH", "length_ang": 1.677, "bond_order": 0.69, "charge": -0.87, "hydrogen_bonds_accepted": 1, "angle_from_the_leaving_atom": 125}]}, {"point": "saddle 2", "what": "Between the two ends of its descents, H19 moves from O10 to N5.", "unstable_mode_per_cm": "1026i", "that_mode_mostly_changes": ["O10–H19", "N5–H19"], "free_energy_at_25_C_kJ_per_mol": {"ωB97M-V": 31.8, "PBE0-D3(BJ)": 29.7, "r²SCAN-D4": 19.6, "LC-ωPBE-D3(BJ)": 27.7, "ωB97M-V in C-PCM": 41.7}, "energy_without_thermal_terms_by_ωB97M-V_kJ_per_mol": -32.6, "centre": "Si2", "centre's_charge": 1.96, "centre's_neighbours": [{"atoms": "Si2–N5", "group": "NH(Si)(Si), which leaves", "length_ang": 1.827, "bond_order": 0.58, "charge": -1.22, "hydrogen_bonds_accepted": 0}, {"atoms": "Si2–F1", "group": "F", "length_ang": 1.696, "bond_order": 0.5, "charge": -0.62, "hydrogen_bonds_accepted": 0, "angle_from_the_leaving_atom": 90}, {"atoms": "Si2–F3", "group": "F", "length_ang": 1.706, "bond_order": 0.49, "charge": -0.63, "hydrogen_bonds_accepted": 0, "angle_from_the_leaving_atom": 89}, {"atoms": "Si2–F4", "group": "F", "length_ang": 1.636, "bond_order": 0.61, "charge": -0.59, "hydrogen_bonds_accepted": 0, "angle_from_the_leaving_atom": 118}, {"atoms": "Si2–O11", "group": "OH", "length_ang": 1.656, "bond_order": 0.74, "charge": -0.89, "hydrogen_bonds_accepted": 1, "angle_from_the_leaving_atom": 120}], "other_changing_bonds": [{"atoms": "N5–H19", "length_ang": 1.276, "bond_order": 0.44}, {"atoms": "O10–H19", "length_ang": 1.257, "bond_order": 0.39}]}, {"point": "intermediate 3", "what": "an adduct", "molecules": "Si₃H₈NOF₃ + 4 H₂O", "free_energy_at_25_C_kJ_per_mol": {"ωB97M-V": 5.7, "PBE0-D3(BJ)": 9.6, "r²SCAN-D4": 2.0, "LC-ωPBE-D3(BJ)": 5.5, "ωB97M-V in C-PCM": 13.1}, "energy_without_thermal_terms_by_ωB97M-V_kJ_per_mol": -61.8, "centre": "Si2", "centre's_charge": 1.99, "centre's_neighbours": [{"atoms": "Si2–N5", "group": "NH(Si)(Si), which leaves", "length_ang": 1.99, "bond_order": 0.42, "charge": -1.11, "hydrogen_bonds_accepted": 0}, {"atoms": "Si2–F1", "group": "F", "length_ang": 1.669, "bond_order": 0.56, "charge": -0.62, "hydrogen_bonds_accepted": 0, "angle_from_the_leaving_atom": 177}, {"atoms": "Si2–F3", "group": "F", "length_ang": 1.628, "bond_order": 0.6, "charge": -0.59, "hydrogen_bonds_accepted": 0, "angle_from_the_leaving_atom": 87}, {"atoms": "Si2–F4", "group": "F", "length_ang": 1.634, "bond_order": 0.59, "charge": -0.59, "hydrogen_bonds_accepted": 0, "angle_from_the_leaving_atom": 86}, {"atoms": "Si2–O8", "group": "OH", "length_ang": 1.64, "bond_order": 0.74, "charge": -0.9, "hydrogen_bonds_accepted": 1, "angle_from_the_leaving_atom": 88}]}, {"point": "saddle 3", "what": "Between the two ends of its descents, Si2–N5 breaks.", "unstable_mode_per_cm": "102i", "that_mode_mostly_changes": ["Si2–N5"], "free_energy_at_25_C_kJ_per_mol": {"ωB97M-V": 12.4, "PBE0-D3(BJ)": 16.8, "r²SCAN-D4": 6.1, "LC-ωPBE-D3(BJ)": 18.1, "ωB97M-V in C-PCM": 19.4}, "energy_without_thermal_terms_by_ωB97M-V_kJ_per_mol": -48.3, "centre": "Si2", "centre's_charge": 2.07, "centre's_neighbours": [{"atoms": "Si2–N5", "group": "NH(Si)(Si), which leaves", "length_ang": 2.591, "bond_order": 0.15, "charge": -1.16, "hydrogen_bonds_accepted": 0}, {"atoms": "Si2–F1", "group": "F", "length_ang": 1.618, "bond_order": 0.62, "charge": -0.59, "hydrogen_bonds_accepted": 0, "angle_from_the_leaving_atom": 175}, {"atoms": "Si2–F3", "group": "F", "length_ang": 1.594, "bond_order": 0.64, "charge": -0.57, "hydrogen_bonds_accepted": 0, "angle_from_the_leaving_atom": 78}, {"atoms": "Si2–F4", "group": "F", "length_ang": 1.597, "bond_order": 0.64, "charge": -0.56, "hydrogen_bonds_accepted": 0, "angle_from_the_leaving_atom": 78}, {"atoms": "Si2–O8", "group": "OH", "length_ang": 1.602, "bond_order": 0.81, "charge": -0.91, "hydrogen_bonds_accepted": 1, "angle_from_the_leaving_atom": 80}]}, {"point": "the products' complex", "molecules": "SiH₂O₂F₃⁻ + Si₂H₈N⁺ + 3 H₂O", "free_energy_at_25_C_kJ_per_mol": {"ωB97M-V": -18.6, "PBE0-D3(BJ)": -14.4, "r²SCAN-D4": -23.5, "LC-ωPBE-D3(BJ)": -18.9, "ωB97M-V in C-PCM": -11.6}, "energy_without_thermal_terms_by_ωB97M-V_kJ_per_mol": -84.8, "centre": "Si2", "centre's_charge": 2.0, "centre's_neighbours": [{"atoms": "Si2–N5", "group": "NH₂(Si)(Si), which leaves", "length_ang": 3.805, "bond_order": 0, "charge": -0.97, "hydrogen_bonds_accepted": 0}, {"atoms": "Si2–F1", "group": "F", "length_ang": 1.708, "bond_order": 0.48, "charge": -0.62, "hydrogen_bonds_accepted": 1}, {"atoms": "Si2–F3", "group": "F", "length_ang": 1.704, "bond_order": 0.51, "charge": -0.65, "hydrogen_bonds_accepted": 0}, {"atoms": "Si2–F4", "group": "F", "length_ang": 1.638, "bond_order": 0.59, "charge": -0.6, "hydrogen_bonds_accepted": 0}, {"atoms": "Si2–O8", "group": "OH", "length_ang": 1.672, "bond_order": 0.69, "charge": -0.88, "hydrogen_bonds_accepted": 1}, {"atoms": "Si2–O11", "group": "OH", "length_ang": 1.673, "bond_order": 0.68, "charge": -0.88, "hydrogen_bonds_accepted": 1}]}], "barrier": {"at_25_C_kJ_per_mol": {"ωB97M-V": 31.8, "PBE0-D3(BJ)": 34.1, "r²SCAN-D4": 30.7, "LC-ωPBE-D3(BJ)": 33.7, "ωB97M-V in C-PCM": 41.7}, "range_over_the_methods_kJ_per_mol": 11.0, "that_range_as_percent_of_ωB97M-V's_barrier": 35, "by_ωB97M-V_it_runs": "from the separate reactants to saddle 2", "its_parts_by_ωB97M-V_kJ_per_mol": {"energy_in_a_vacuum": 5.3, "the_continuum": -37.9, "zero_point_energy": 5.1, "thermal_enthalpy": -5.2, "minus_T_times_entropy": 64.5}, "the_same_rise_by_the_structures'_B3LYP-D4_kJ_per_mol": 29.9}, "rates": [{"celsius": 25, "barrier_by_ωB97M-V_kJ_per_mol": 31.8, "log10_of_the_rate_per_second_in_pure_water": {"ωB97M-V": 7.2, "PBE0-D3(BJ)": 6.8, "r²SCAN-D4": 7.4, "LC-ωPBE-D3(BJ)": 6.9, "ωB97M-V in C-PCM": 5.5}}, {"celsius": 80, "barrier_by_ωB97M-V_kJ_per_mol": 43.7, "log10_of_the_rate_per_second_in_pure_water": {"ωB97M-V": 6.4, "PBE0-D3(BJ)": 6.4, "r²SCAN-D4": 6.9, "LC-ωPBE-D3(BJ)": 6.4, "ωB97M-V in C-PCM": 4.9}}, {"celsius": 160, "barrier_by_ωB97M-V_kJ_per_mol": 61.0, "log10_of_the_rate_per_second_in_pure_water": {"ωB97M-V": 5.6, "PBE0-D3(BJ)": 5.9, "r²SCAN-D4": 6.4, "LC-ωPBE-D3(BJ)": 6.0, "ωB97M-V in C-PCM": 4.4}}], "another_path": {"mechanism": "associative: the centre takes a new group, and the bond breaks afterwards", "points": ["the reactants' complex", {"point": "saddle 4", "what": "Between the two ends of its descents, Si2–O9 forms and H21 moves from O9 to O11.", "unstable_mode_per_cm": "122i", "that_mode_mostly_changes": ["Si2–O9"], "free_energy_at_25_C_kJ_per_mol": {"ωB97M-V": 33.5, "PBE0-D3(BJ)": 39.8, "r²SCAN-D4": 33.4, "LC-ωPBE-D3(BJ)": 36.9, "ωB97M-V in C-PCM": 42.0}, "energy_without_thermal_terms_by_ωB97M-V_kJ_per_mol": -23.9, "centre": "Si2", "centre's_charge": 2.02, "centre's_neighbours": [{"atoms": "Si2–N5", "group": "N(Si)(Si), which leaves", "length_ang": 1.69, "bond_order": 0.81, "charge": -1.35, "hydrogen_bonds_accepted": 0}, {"atoms": "Si2–F1", "group": "F", "length_ang": 1.597, "bond_order": 0.65, "charge": -0.57, "hydrogen_bonds_accepted": 0, "angle_from_the_leaving_atom": 119}, {"atoms": "Si2–F3", "group": "F", "length_ang": 1.6, "bond_order": 0.64, "charge": -0.57, "hydrogen_bonds_accepted": 0, "angle_from_the_leaving_atom": 119}, {"atoms": "Si2–F4", "group": "F", "length_ang": 1.627, "bond_order": 0.6, "charge": -0.59, "hydrogen_bonds_accepted": 0, "angle_from_the_leaving_atom": 103}, {"atoms": "Si2–O9", "group": "OH₂", "length_ang": 2.394, "bond_order": 0.17, "charge": -0.72, "hydrogen_bonds_accepted": 1, "angle_from_the_leaving_atom": 87}]}, "intermediate 2", "saddle 2", "intermediate 3", "saddle 3", "the products' complex"], "barrier_at_25_C_kJ_per_mol": {"ωB97M-V": 33.5, "PBE0-D3(BJ)": 39.8, "r²SCAN-D4": 33.4, "LC-ωPBE-D3(BJ)": 36.9, "ωB97M-V in C-PCM": 42.0}}, "net_reaction": {"about": "That bond's reaction with the neutral reagent, between separate molecules in the continuum with no explicit water, each at 1 mol/L but for water, which is pure. Against eight measured equilibria, ωB97M-V's net reactions are 28 kJ/mol (109%) too favourable for the four in which HF replaces a borate's OH, and 6 (47%) off on average for the rest.", "smiles": "F[Si](F)(F)N([SiH3])[SiH3] + O >> O[Si](F)(F)F + [SiH3]N[SiH3]", "free_energy_at_25_C_kJ_per_mol": {"ωB97M-V": -38.2, "PBE0-D3(BJ)": -36.5, "r²SCAN-D4": -42.2, "LC-ωPBE-D3(BJ)": -33.6, "CCSD(T)": -39.1, "ωB97M-V in C-PCM": -42.2}, "energy_without_thermal_terms_by_ωB97M-V_kJ_per_mol": -18.8}, "other_saddles_or_held_points": {"about": "These are the structures' own B3LYP-D4 energies, with no thermal terms, above the reactants' complex. None is on the paths above.", "list": [{"between": ["an adduct", "an adduct"], "is_a_saddle": true, "energy_kJ_per_mol": -25.9, "changing_bonds_ang": ["O–H 1.20", "O–H 1.22"]}, {"between": ["the products' complex", "an adduct"], "is_a_saddle": true, "energy_kJ_per_mol": -21.5, "changing_bonds_ang": ["Si–N 2.70"]}, {"between": ["the products' complex", "an adduct"], "is_a_saddle": true, "energy_kJ_per_mol": -19.8, "changing_bonds_ang": ["Si–N 2.49"]}, {"between": ["intermediate 3", "an adduct"], "is_a_saddle": true, "energy_kJ_per_mol": 0.5, "changing_bonds_ang": ["Si–O 2.66"]}, {"between": ["intermediate 3", "intermediate 1"], "is_a_saddle": true, "energy_kJ_per_mol": 4.7, "changing_bonds_ang": ["N–H 1.37", "O–H 1.18", "O–H 1.04", "O–H 1.51"]}]}, "starts_in_the_search": 9537, "series": ["Si–N(SiH₃)₂, with NH₂ or F on the centre, in which what changes is the number of F groups on the centre", "SiF₃ bound to N, in which what changes is the group that leaves", "SiF₃ bound to SiH₃ through a bridge, in which what changes is the bridge", "SiF₃–N(SiH₃)₂ with each etchant"], "structures_ang": {"the separate cluster": ["F -1.927 -1.935 0.408", "Si -1.650 -0.385 0.175", "F -2.467 0.034 -1.125", "F -2.358 0.335 1.406", "N -0.030 0.000 -0.006", "Si 1.137 -0.373 1.275", "Si 0.601 0.782 -1.466", "H 1.771 0.876 1.752", "H 2.174 -1.291 0.753", "H 0.373 -1.018 2.368", "H 2.046 0.982 -1.212", "H 0.401 -0.089 -2.646", "H -0.073 2.082 -1.682"], "the reactants' complex": ["F 0.083 1.053 1.229", "Si 1.124 1.625 0.172", "F 2.287 2.209 1.103", "F 0.459 2.895 -0.513", "N 1.759 0.513 -0.912", "Si 2.872 -0.739 -0.336", "Si 1.405 0.475 -2.645", "O -1.426 0.601 -1.193", "O -3.185 1.206 0.799", "O -2.492 -0.454 2.866", "O -0.898 -2.005 -0.558", "O -0.339 -1.982 2.100", "H 2.642 -0.917 1.116", "H 2.568 -1.985 -1.077", "H 4.278 -0.346 -0.584", "H 0.494 -0.641 -2.978", "H 0.832 1.768 -3.065", "H 2.699 0.239 -3.331", "H -1.893 0.722 -2.033", "H -2.079 0.863 -0.493", "H -2.926 0.639 1.570", "H -3.076 2.118 1.108", "H -2.251 0.033 3.669", "H -1.688 -0.986 2.635", "H -1.065 -1.072 -0.847", "H -0.204 -2.335 -1.148", "H -0.469 -2.001 1.117", "H 0.489 -1.496 2.231"], "held point 1": ["F 2.091 -3.175 0.113", "Si 2.089 -1.615 -0.182", "F 2.135 -0.890 1.237", "F 3.516 -1.283 -0.816", "N 0.856 -1.118 -1.200", "Si 1.004 0.414 -2.086", "Si -0.609 -2.045 -1.564", "O -2.428 1.510 -0.112", "O 0.878 1.874 1.829", "O -1.297 0.184 1.967", "O -0.400 3.366 -0.092", "O -0.605 -2.480 1.644", "H -0.355 0.979 -2.222", "H 1.582 0.179 -3.429", "H 1.885 1.310 -1.305", "H -0.386 -3.474 -1.271", "H -1.775 -1.516 -0.827", "H -0.851 -1.856 -3.017", "H -1.782 0.604 1.208", "H -2.362 1.010 -0.940", "H 1.623 1.344 1.509", "H 0.139 2.898 0.595", "H -1.859 0.326 2.744", "H 0.025 -2.660 2.356", "H -0.654 4.207 0.317", "H -1.742 2.221 -0.187", "H 0.145 1.224 1.954", "H -0.863 -1.538 1.777"], "intermediate 1": ["F -1.834 -0.328 -3.029", "Si -1.018 -0.166 -1.619", "F 0.131 -1.288 -2.162", "F -2.060 1.094 -1.170", "N -1.432 -1.122 -0.231", "Si -2.585 -0.493 0.927", "Si -0.683 -2.687 -0.011", "O 0.759 1.799 2.096", "O 2.426 -0.277 1.250", "O 2.704 0.412 -1.376", "O 0.258 1.002 -1.599", "O 0.203 3.082 -0.198", "H -3.925 -0.260 0.338", "H -2.741 -1.508 1.999", "H -2.116 0.757 1.573", "H 0.780 -2.589 0.228", "H -1.282 -3.308 1.196", "H -0.921 -3.605 -1.150", "H 1.314 1.031 1.828", "H -0.058 1.409 2.444", "H 2.007 -1.154 1.279", "H 3.215 -0.358 1.809", "H 2.727 0.111 -0.433", "H 3.002 -0.347 -1.902", "H 0.163 1.898 -1.063", "H 1.254 0.709 -1.586", "H 0.374 2.678 0.698", "H -0.666 3.509 -0.134"], "saddle 1": ["F -1.771 -0.553 -3.023", "Si -1.005 -0.245 -1.606", "F 0.177 -1.403 -2.015", "F -2.136 0.988 -1.279", "N -1.445 -1.111 -0.159", "Si -2.552 -0.373 0.974", "Si -0.778 -2.698 0.123", "O 0.893 1.712 2.004", "O 2.372 -0.419 1.057", "O 2.747 0.352 -1.568", "O 0.195 0.963 -1.640", "O 0.171 2.884 -0.186", "H -3.929 -0.225 0.441", "H -2.635 -1.264 2.159", "H -2.076 0.946 1.457", "H 0.680 -2.671 0.422", "H -1.447 -3.269 1.318", "H -1.007 -3.633 -1.004", "H 1.397 0.913 1.712", "H 0.118 1.368 2.475", "H 1.856 -1.240 0.969", "H 3.130 -0.659 1.615", "H 3.284 1.157 -1.621", "H 2.767 0.088 -0.617", "H 0.129 1.964 -0.936", "H 1.163 0.688 -1.698", "H 0.422 2.476 0.716", "H -0.719 3.263 -0.090"], "intermediate 2": ["F -0.433 2.298 -1.062", "Si -0.550 0.746 -0.354", "F 0.713 0.250 -1.304", "F -0.552 -0.824 0.365", "N -2.174 0.525 -0.940", "Si -3.006 -0.981 -0.629", "Si -2.932 1.815 -1.845", "O 3.415 0.466 -0.688", "O -0.154 1.367 1.153", "O 1.562 0.173 2.874", "O 3.056 -1.146 1.292", "O 1.330 -2.768 0.296", "H -2.323 -2.153 -1.231", "H -3.218 -1.238 0.816", "H -4.348 -0.890 -1.258", "H -4.307 1.373 -2.189", "H -2.239 2.112 -3.123", "H -3.060 3.069 -1.064", "H 3.994 0.124 -1.388", "H 2.516 0.470 -1.073", "H -0.031 2.328 1.163", "H 0.561 -2.157 0.280", "H 2.023 0.879 3.353", "H 0.912 0.632 2.279", "H 2.493 -0.595 1.966", "H 3.266 -0.521 0.510", "H 1.072 -3.497 0.881", "H 2.417 -1.858 0.918"], "saddle 2": ["F 1.888 1.964 -0.356", "Si 0.539 1.201 -1.046", "F -0.862 0.500 -1.722", "F 0.426 2.419 -2.132", "N -0.365 1.371 0.533", "Si 0.459 2.298 1.840", "Si -2.128 1.695 0.333", "O 2.299 -1.460 0.948", "O 0.209 -2.378 -2.380", "O -0.277 -0.972 1.488", "O 1.450 -0.151 -1.339", "O -1.510 -2.563 -0.216", "H 1.703 1.613 2.234", "H 0.679 3.701 1.435", "H -0.470 2.272 2.993", "H -2.362 2.605 -0.805", "H -2.856 0.420 0.187", "H -2.567 2.368 1.577", "H -0.340 0.182 0.994", "H 2.924 -0.942 1.478", "H 0.980 -0.908 -1.762", "H -0.237 -2.250 -3.233", "H -0.767 -1.605 0.876", "H -1.582 -3.486 0.071", "H 2.192 -0.959 0.106", "H 0.686 -1.234 1.429", "H 0.814 -3.123 -2.522", "H -0.925 -2.580 -1.010"], "intermediate 3": ["F -1.467 1.282 -2.164", "Si -0.074 0.913 -1.321", "F -0.220 2.244 -0.395", "F 0.828 1.068 -2.675", "N 1.639 0.564 -0.369", "Si 2.970 1.709 -0.801", "Si 2.157 -1.170 -0.445", "O -0.595 -0.544 -0.779", "O -3.840 -0.799 1.226", "O -1.139 -0.822 1.936", "O 1.015 0.881 2.411", "O -3.020 -1.463 -1.300", "H 3.863 1.800 0.374", "H 2.393 3.027 -1.124", "H 3.690 1.134 -1.954", "H 1.907 -1.681 -1.805", "H 1.461 -1.934 0.604", "H 3.616 -1.173 -0.178", "H -0.883 -0.826 0.985", "H -1.503 -0.857 -1.070", "H -4.338 -1.481 1.702", "H -2.934 -0.822 1.613", "H -0.892 -1.700 2.268", "H 0.202 0.325 2.388", "H 0.704 1.776 2.615", "H 1.414 0.743 0.641", "H -3.518 -0.953 -1.958", "H -3.436 -1.242 -0.428"], "saddle 3": ["F -1.621 1.523 -2.340", "Si -0.315 1.060 -1.504", "F -0.164 2.307 -0.522", "F 0.765 1.086 -2.680", "N 1.873 0.496 -0.237", "Si 3.123 1.625 -0.728", "Si 2.158 -1.231 -0.398", "O -0.726 -0.349 -0.863", "O -3.818 -1.115 1.307", "O -1.115 -0.755 1.884", "O 0.870 1.106 2.528", "O -3.025 -1.412 -1.275", "H 4.160 1.773 0.325", "H 2.545 2.958 -1.009", "H 3.759 1.080 -1.951", "H 1.853 -1.666 -1.780", "H 1.328 -1.961 0.582", "H 3.589 -1.549 -0.137", "H -0.894 -0.672 0.930", "H -1.640 -0.751 -1.099", "H -4.158 -1.919 1.728", "H -2.899 -1.012 1.650", "H -0.733 -1.605 2.154", "H 0.110 0.493 2.407", "H 0.474 1.990 2.553", "H 1.524 0.725 0.710", "H -3.596 -0.896 -1.865", "H -3.429 -1.330 -0.371"], "the products' complex": ["F -0.193 -1.272 0.983", "Si -1.289 -0.556 2.080", "F -2.406 0.140 3.162", "F -1.761 -2.051 2.556", "N -0.619 0.205 -1.587", "Si -1.448 1.267 -2.807", "Si -0.301 -1.536 -2.032", "O 0.001 0.155 2.869", "O 2.318 0.912 1.655", "O 2.549 -1.873 1.163", "O -2.050 0.145 0.764", "O 1.721 1.490 -0.936", "H -0.494 1.451 -3.917", "H -2.662 0.545 -3.235", "H -1.762 2.532 -2.116", "H -1.417 -2.331 -1.495", "H 1.017 -1.910 -1.495", "H -0.300 -1.559 -3.512", "H 0.303 0.670 -1.320", "H -0.249 0.704 3.627", "H 2.752 -0.936 1.356", "H 2.783 1.567 2.197", "H 1.577 -1.856 1.086", "H 2.460 1.150 -1.463", "H -2.797 0.726 0.966", "H 1.483 0.697 2.141", "H -1.184 0.216 -0.693", "H 1.969 1.308 0.007"], "saddle 4": ["F -1.242 2.623 0.738", "Si -0.368 1.842 -0.346", "F -1.203 0.763 -1.182", "F -0.293 2.996 -1.491", "N 1.259 1.531 -0.012", "Si 1.899 1.049 1.554", "Si 2.452 1.788 -1.291", "O 1.739 -2.143 -1.279", "O -0.905 0.148 1.259", "O -3.609 -0.346 0.608", "O -0.322 -2.319 0.576", "O -2.766 -2.635 -0.688", "H 3.273 1.604 1.621", "H 1.092 1.632 2.648", "H 1.981 -0.421 1.702", "H 3.590 0.881 -1.015", "H 1.849 1.445 -2.598", "H 2.938 3.188 -1.314", "H 1.537 -1.604 -2.060", "H 2.524 -1.725 -0.891", "H -0.636 -0.803 1.064", "H -0.916 0.261 2.221", "H -3.935 0.343 0.010", "H -2.698 -0.064 0.846", "H 0.389 -2.263 -0.104", "H -1.149 -2.537 0.083", "H -3.179 -1.846 -0.259", "H -3.302 -3.389 -0.401"]}, "run_times": ["search by a learned potential (OrbMol-v2) plus a model of solvation (28 atoms): 873 s on 32 vCPUs (Intel Xeon).", "convergence of saddles, with the descents to their ends, by B3LYP-D4 in C-PCM water, in PySCF, 10 runs (28 atoms): 346 to 1,206 s each on 8 vCPUs (AMD EPYC, Intel Xeon).", "relaxation of the lowest candidates by B3LYP-D4 in C-PCM water, in PySCF, 5 runs (28 atoms): 402 to 722 s each on 8 vCPUs (AMD EPYC, Intel Xeon).", "vibrations by B3LYP-D4 in C-PCM water, in PySCF, 10 runs (28 atoms): 432 to 986 s each on 32 vCPUs (AMD EPYC, Intel Xeon).", "def2-TZVPD single points in PySCF, in four functionals in SMD water, and in ωB97M-V also in C-PCM and a vacuum, 13 runs (28 atoms): 395 to 1,209 s each on 8 vCPUs (AMD EPYC, Intel Xeon).", "search by a learned potential (OrbMol-v2) plus a model of solvation, 2 runs (13 to 15 atoms): 105 to 538 s each on 16 vCPUs (AMD EPYC).", "relaxation of the lowest candidates by B3LYP-D4 in C-PCM water, in PySCF, 5 runs (3 to 15 atoms): 16 to 225 s each on 4 vCPUs (AMD EPYC).", "vibrations by B3LYP-D4 in C-PCM water, in PySCF (13 atoms): 154 s on 16 vCPUs (Intel Xeon).", "vibrations by B3LYP-D4 in C-PCM water, in PySCF, 4 runs (3 to 15 atoms): 7 to 242 s each on 4 vCPUs (AMD EPYC).", "search by a learned potential (OrbMol-v2) plus a model of solvation, 3 runs (3 to 10 atoms): 10 to 133 s each on 4 vCPUs (AMD EPYC).", "def2-TZVPD single points in PySCF, in four functionals in SMD water, and in ωB97M-V also in C-PCM and a vacuum, 5 runs (3 to 15 atoms): 18 to 190 s each on 4 vCPUs (AMD EPYC)."]}